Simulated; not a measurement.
{"formula": "HfSb2", "space_group": "Pnnm", "property": "orbital make-up of the electronic states", "method": {"name": "r²SCAN, with Löwdin's projections of the states", "program": "our DFT code", "known_error": "In our tests on 61 crystals, our DFT code and VASP agreed within 0.05 eV on a centre and 1 point on a share nine times in ten, but another choice of orbitals often changes a share by 10 to 60% of itself, and typically moves a centre by 0.1 eV, or by 0.3 for an early metal's d and 0.7 for a metal's p."}, "notes": ["Our DFT code projects the states on free atoms' orbitals, made orthogonal by Löwdin's method, and our own script averages over energy, so counts and shares are approximate.", "A shell's centre is the mean energy of the middle 80% of its filled states, over all its element's atoms, and its marks are the means around their 10% and 90% points. Its count includes its share of the bonds, so a formally empty shell has one too.", "Energies are from the Fermi level, and states are counted down to −17 eV. A shell may have gaps between its marks, so its centre is a mean and needn't be a level. Weight in a distant band can pull a mark far out, and the centre too.", "Densities of states are of both spins, and are converged to about 5%, except beside narrow peaks and in dips. Those at the Fermi level are averaged over about 0.1 eV, so beside a steep edge they take in its tail.", "The rest of the states lies in shells that aren't named, such as most elements' outer s, or in no orbital, as between the atoms. Most metals' empty p shells aren't projected on, so their neighbours' counts and shares take in part of that weight.", "These states are calculated without spin–orbit coupling, which would split Hf 5d and Sb 5p."], "structure": {"cell": {"a": 9.947, "b": 15.057, "c": 3.893}, "sites": [["Hf", "4g", 0.021, 0.2516, 0], ["Hf", "4g", 0.1672, 0.9934, 0], ["Sb", "4g", 0.1182, 0.4424, 0], ["Sb", "4g", 0.2687, 0.8025, 0], ["Sb", "4g", 0.3387, 0.1572, 0], ["Sb", "4g", 0.487, 0.6041, 0]], "relaxed_in": "r²SCAN", "starting_structure": "a measured one from the Crystallography Open Database"}, "values": {"filled_shells": {"Hf 5d": {"electrons_per_atom": 3.2, "centre_eV": -2.72, "lower_mark_eV": -8.0, "upper_mark_eV": -0.7}, "Sb 5s": {"electrons_per_atom": 1.6, "centre_eV": -9.71, "lower_mark_eV": -11.9, "upper_mark_eV": -5.3}, "Sb 5p": {"electrons_per_atom": 3.4, "centre_eV": -3.38, "lower_mark_eV": -7.0, "upper_mark_eV": -1.2}}, "states_at_the_fermi_level_per_eV_per_atom": 0.16, "mean_states_per_eV_per_atom_in_ranges_from_the_fermi_level": {"−1.5 to 0 eV": 0.43, "−0.3 to 0 eV": 0.26, "0 to 0.3 eV": 0.19, "0 to 1.5 eV": 0.45}, "shares_at_the_fermi_level_percent": {"Sb 5p": 49, "Hf 5d": 42, "Sb 5s": 4, "the rest": 4}, "states_at_the_fermi_level_per_eV_per_atom_of_its_element": {"Hf 5d": 0.21, "Sb 5s": 0.011, "Sb 5p": 0.12}}, "ground_state": {"method": "r²SCAN", "program": "our DFT code", "energy_above_hull_meV_per_atom": 0, "magnetic_order": "none"}, "notes_on_the_results": {"notes": ["Within 1.5 eV of the Fermi level the density of states, per eV and atom and averaged over about 0.1 eV, is highest (0.72) at +1.35 eV. Within 1.5 eV of the Fermi level it is lowest (0.14) at +0.10 eV."]}, "run_times": {"this_property": ["Our DFT code, r²SCAN single point with density of states (24 atoms, 108 k-points, 595-point k-mesh for the density of states): 2.7 min on 16 vCPUs (AMD EPYC)."]}}